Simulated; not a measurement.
{"formula": "KMnPO4·H2O", "space_group": "Pmn2_1", "property": "electric field gradients and quadrupole couplings", "method": {"name": "r²SCAN+U (U = 1.7 eV on Mn)", "program": "dft", "known_error": "In our tests on 74 crystals, none a known magnet or with a U, 83 quadrupole couplings lay typically 10% from the measured ones, but small ones can be far off, and in four salts with nearly degenerate d orbitals Fe's Mössbauer splittings were mostly 1.6 to 3 times too large."}, "notes": ["The gradients are for atoms at rest. Vzz is the tensor's principal value of largest size. A coupling is the size of eQVzz/h, for the isotope's tabulated quadrupole moment Q (Stone, IAEA, INDC(NDS)-0833, 2021). A site's number counts its element's sites in the structure's order.", "The gradients are those of the magnetic state, whose order, uneven filling of the orbitals or slight distortion can give a site a gradient or an asymmetry that the structure's symmetry forbids. Where it makes a site's atoms differ, the largest is given. An NQR line leaves out the hyperfine field of that order, which would split it.", "Our tests had no ²H. Where water or a CH₃, NH₃ or NH₄ group turns, a measured coupling is an average, and can be far smaller.", "The remaining notes are on the crystal's structure and ground state.", "In our tests on oxides of divalent Mn or Ni, the gap in r²SCAN with a U was mostly too narrow, by up to 1.8 eV.", "r²SCAN+U can choose the wrong magnetic order, or give one to a crystal that really has none."], "caution": "Some of these results are doubtful; see the notes after them.", "structure": {"cell": {"a": 5.687, "b": 8.326, "c": 4.864}, "sites": [["K", "2a", 0, 0.0398, 0], ["Mn", "2a", 0, 0.481, 0.111], ["H", "4b", 0.1363, 0.2977, 0.5564], ["P", "2a", 0, 0.7202, 0.546], ["O", "2a", 0, 0.2853, 0.4362], ["O", "2a", 0, 0.6845, 0.8547], ["O", "2a", 0, 0.8998, 0.4934], ["O", "4b", 0.2175, 0.6378, 0.4055]], "relaxed_in": "r²SCAN+U (U = 1.7 eV on Mn)", "starting_structure": "a calculated one from the Materials Project"}, "values": {"sites": {"K": {"Vzz_1e21_V_per_m2": -1.65, "asymmetry": 0.1, "isotope": "39K", "quadrupole_coupling_size_MHz": 2.4, "highest_NQR_line_MHz": 1.2}, "Mn": {"Vzz_1e21_V_per_m2": -1.42, "asymmetry": 0.16, "Vzz_axis": "at 21° to its shortest bond (to O)", "isotope": "55Mn", "quadrupole_coupling_size_MHz": 11.3, "highest_NQR_line_MHz": 3.38}, "H": {"Vzz_1e21_V_per_m2": 3.65, "asymmetry": 0.08, "isotope": "2H", "quadrupole_coupling_size_MHz": 0.252, "highest_NQR_line_MHz": 0.194}, "P": {"Vzz_1e21_V_per_m2": -2.67, "asymmetry": 0.68}, "O1": {"Vzz_1e21_V_per_m2": -12.9, "asymmetry": 0.82, "isotope": "17O", "quadrupole_coupling_size_MHz": 7.98, "highest_NQR_line_MHz": 2.17}, "O2": {"Vzz_1e21_V_per_m2": 8.66, "asymmetry": 0.11, "isotope": "17O", "quadrupole_coupling_size_MHz": 5.36, "highest_NQR_line_MHz": 1.6}, "O3": {"Vzz_1e21_V_per_m2": 7.71, "asymmetry": 0.19, "isotope": "17O", "quadrupole_coupling_size_MHz": 4.77, "highest_NQR_line_MHz": 1.42}, "O4": {"Vzz_1e21_V_per_m2": 8.12, "asymmetry": 0.3, "isotope": "17O", "quadrupole_coupling_size_MHz": 5.02, "highest_NQR_line_MHz": 1.48}}}, "ground_state": {"method": "r²SCAN+U", "program": "dft", "energy_above_hull_meV_per_atom": 0, "magnetic_order": "antiferromagnetic"}, "notes_on_the_results": {"notes": ["By Löwdin's projections, Mn's d orbitals hold 5.21 electrons, and dxy + dx²−y² − (dxz + dyz)/2 − dz² is −0.01, with z along the axis of Vzz. These counts move charge from anions to cations, so they compare only between sites with like neighbours, and to about 0.03 electron. A positive imbalance makes Vzz more positive, but uneven p orbitals, which aren't counted, often outweigh it.", "Where the asymmetry is near 1, Vzz's sign and axis say little."]}, "run_times": {"this_property": ["r²SCAN+U single point with electric field gradients (20 atoms, 180 k-points, spin-polarised): 32 s on 16 vCPUs (AMD EPYC).", "r²SCAN+U single point (20 atoms, 180 k-points, spin-polarised): 35 s on 16 vCPUs (AMD EPYC).", "Together these used 18 vCPU-minutes."]}}